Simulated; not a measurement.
{"formula": "Ba3Sr2Cl10", "space_group": "R-3m", "property": "band gap", "method": {"name": "HSE06, without phonons or spin–orbit coupling, but for the values that name the coupling", "program": "dft"}, "notes": ["Coordinates of k are in the reciprocal axes of the conventional cell."], "values": {"band_gap_eV": 6.69, "gap_type": "indirect", "valence_top_at": "zone-boundary point k = (0, 0.5, 1)", "conduction_bottom_at": "Γ", "least_direct_gap_eV": 6.73, "least_direct_gap_at": "zone-boundary point k = (0, 0.5, 1)", "band_gap_with_spin_orbit_eV": 6.69}, "structure": {"cell": {"a": 5.068, "c": 61.831}, "sites": [["Ba", "3a", 0, 0, 0], ["Ba", "6c", 0, 0, 0.4028], ["Sr", "6c", 0, 0, 0.1979], ["Cl", "6c", 0, 0, 0.0515], ["Cl", "6c", 0, 0, 0.1502], ["Cl", "6c", 0, 0, 0.2461], ["Cl", "6c", 0, 0, 0.3512], ["Cl", "6c", 0, 0, 0.4538]], "relaxed_in": "r²SCAN+rVV10", "starting_structure": "a calculated one, made by putting other elements into a structure from the Materials Project or the Crystallography Open Database and relaxing it with the learned potential PET-OMat"}, "ground_state": {"method": "r²SCAN+rVV10", "program": "dft", "energy_above_hull_meV_per_atom": 22, "band_gap_eV": 5.78, "magnetic_order": "none"}, "notes_on_the_results": {"notes": ["Spin–orbit coupling doesn't change the gap in r²SCAN on this structure, and so is taken not to change HSE06's."], "on_the_method": {"known_error": "In our tests on 19 halides to which it gave over 6 eV, HSE06 was 2 eV narrower than the measured gap on average."}}, "run_times": {"this_property": ["HSE06 single point with band energies (15 atoms, 16 k-points, bands at 2 k-points): 20 s on 16 vCPUs (Intel Xeon).", "r²SCAN single point, 2 runs (15 atoms): 5 s (25 k-points) and 8 s (121 k-points) on 4 vCPUs (AMD EPYC).", "r²SCAN single point with band energies, 2 runs (15 atoms, 25 k-points): 6 s (bands at 5 k-points) and 10 s (bands at 22 k-points) on 4 vCPUs (AMD EPYC).", "r²SCAN+SOC single point with band energies (15 atoms, 25 k-points, with a search for the band edges over many further k-points): 14 s on 16 vCPUs (Intel Xeon).", "Together these used 11 vCPU-minutes.", "Of these, the runs added for a study of the band edges with spin–orbit coupling (methods run: r²SCAN, r²SCAN+SOC) used 5.7 vCPU-minutes.", "A calculation may also rest on runs that weren't added for it."]}}